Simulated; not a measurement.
{"material": "amorphous Al₇₈Si₂₂ oxide", "family": "silicate glasses and oxynitrides", "design": {"base": "Al", "second": "Si", "second_percent": 22, "third": null, "third_percent": 0, "fourth": null, "fourth_percent": 0, "nitrogen": 0}, "nominal_atomic_percent": {"Al": 29.89, "O": 61.69, "Si": 8.43}, "method": "The learned potential PET-MAD-S 1.6 cooled 6 melts of about 100 atoms (starting temperature 3600 to 4400 K) at 79 to 97 K/ps, with its pressure corrected to DFT's, to 45% of their starting temperature, and then to 300 K in a few ps. r²SCAN+rVV10 then relaxed each glass's atoms and volume at 0 K. Springs kept the hot anions from pairing. So fast a quench leaves more disorder than a real glass has, and the composition may really crystallise or unmix. VASP then calculated the cells in r²SCAN+rVV10 at one k-point, without spin. A learned potential proposes how the ions follow a strain or a field, and directions in which it slides are pinned. That can leave one cell's modulus a fifth too high. The moduli are Voigt's averages, an upper bound. Neighbours are counted within 1.32 times the cation's usual distance to its three nearest anions, and their means are over the cations. The mean bond length averages each kind of bond's median. The formation energy is from the elements' crystals and molecules, with no correction. The electrons' responses are plain r²SCAN's. The spectrum is of independent electrons on a finer mesh, with the empty bands raised by HSE06's shift. Tauc's line is fitted where α is 30,000 to 200,000 per cm, and no gap is given where it ends well below the cells' lowest transitions. The index is at 633 nm, from ε∞ in a finite field, with that spectrum's dispersion.", "check_against_measurements": {"summary": "Against measurements on dense films and bulk glasses of oxides and oxynitrides, this method's mean error, and its root-mean-square error in a change, were: density 1% low and 5% (45 cases); Young's modulus 18% low and 21% (29 cases); index 1% high and 3% (34 cases); dielectric constant κ 3% low and 37% (76 cases); Tauc gap 13% low and 23% (31 cases, and 1 with no value). Over amorphous materials of all sorts, they were 1% high and 2% for 50 bond lengths, and 1% high and 13% for 53 coordination numbers. No formation energy or thermal conductivity was compared.", "properties": {"density": {"bar": "met", "least_change_taken_as_resolved": "12%"}, "Young's modulus": {"bar": "missed, with an error in a change of 21% (23% among films), against a bar of 11% and 64% for predicting no change", "least_change_taken_as_resolved": "26%"}, "refractive index": {"bar": "missed, with an error in a change of 4.1% among films, against a bar of 3.5% and 19% for predicting no change", "least_change_taken_as_resolved": "7%"}, "dielectric constant κ": {"bar": "missed, with an error in a change of 37% (45% among films), against a bar of 15% and 90% for predicting no change", "least_change_taken_as_resolved": "45%"}, "Tauc gap": {"bar": "missed, with an error in a change of 23%, against a bar of 9% and 39% for predicting no change", "least_change_taken_as_resolved": "26%"}, "mean bond length": {"bar": "missed, with an error in a change of 2.7% among films, against a bar of 2% and 22% for predicting no change", "least_change_taken_as_resolved": "4%"}, "mean coordination number": {"bar": "missed, with an error in a change of 13% (15% among films), against a bar of 10% and 69% for predicting no change", "least_change_taken_as_resolved": "17%"}}}, "density_g_per_cm3": {"mean": 3.03, "standard_error": 0.019, "cells": 6}, "youngs_modulus_gpa": {"mean": 129.615, "standard_error": 8.821, "cells": 5}, "refractive_index": {"mean": 1.642, "standard_error": 0.006, "cells": 4}, "static_dielectric_constant": {"mean": 7.726, "standard_error": 0.188, "cells": 4}, "tauc_gap_ev": {"mean": 5.908, "standard_error": 0.041, "cells": 4}, "mean_coordination": {"mean": 4.481, "standard_error": 0.04, "cells": 6}, "mean_bond_length_angstrom": {"mean": 1.78, "standard_error": 0.004, "cells": 6}, "formation_energy_ev_per_atom": {"mean": -3.14, "standard_error": 0.004, "cells": 6}, "neighbours": {"Al": {"O": {"number": 4.606, "median_distance_angstrom": 1.817}}, "O": {"Al": {"number": 2.228, "median_distance_angstrom": 1.817}, "Si": {"number": 0.554, "median_distance_angstrom": 1.631}}, "Si": {"O": {"number": 4.039, "median_distance_angstrom": 1.631}}}, "spectrum": {"note": "Near and below the gap it includes the defect states that so fast a quench leaves.", "photon_energy_ev": [4.9, 5.4, 5.9, 6.4, 6.9, 7.4, 7.9, 8.4, 8.9], "epsilon_2": [0.0, 0.0, 0.02, 0.063, 0.167, 0.325, 0.531, 0.717, 0.885]}, "notes_on_the_results": {"remarks": ["Cell 1 gave no elastic constants. They came out unstable, which this method's noise can cause.", "HSE06's highest filled and lowest empty levels at Γ, which may be a defect's, lie 5.51, 5.72, 5.56, 5.67 eV apart in the cells. It puts the six levels on each side of the gap 1.16 eV further apart, on average, than r²SCAN does.", "Tauc's line is fitted to the cells' mean r²SCAN spectrum of independent electrons, raised by that much, where α is 30,000 to 200,000 cm⁻¹. α first reaches 10,000 cm⁻¹ at 6.40 eV and 100,000 cm⁻¹ at 7.85 eV.", "The cells' own indices are 1.654, 1.627, 1.642, 1.646, and those cells' mean density is 3.028 g/cm³."]}, "run_times": ["melt and quench on the learned potential PET-MAD-S 1.6, 6 runs (99 to 102 atoms): 2,827 to 8,168 s each on 4 vCPUs (AMD EPYC, Intel Xeon).", "r²SCAN+rVV10 relaxation in VASP, 6 runs (99 to 102 atoms): 148 to 324 s each on 16 vCPUs (AMD EPYC, Intel Xeon).", "r²SCAN response to a field in VASP, 4 runs (99 to 102 atoms): 338 to 561 s each on 16 vCPUs (Intel Xeon).", "r²SCAN+rVV10 force constants in VASP, 4 runs (99 to 102 atoms): 400 to 535 s each on 16 vCPUs (AMD EPYC, Intel Xeon).", "r²SCAN+rVV10 elastic constants in VASP, with no result: 936 s on 16 vCPUs (AMD EPYC).", "HSE06 levels in VASP, 4 runs (99 to 102 atoms): 76 to 144 s each on 16 vCPUs (AMD EPYC, Intel Xeon).", "r²SCAN optical spectrum in VASP, 4 runs (99 to 102 atoms): 220 to 470 s each on 16 vCPUs (AMD EPYC, Intel Xeon).", "r²SCAN+rVV10 elastic constants in VASP, 5 runs (99 to 102 atoms): 489 to 933 s each on 16 vCPUs (AMD EPYC, Intel Xeon)."]}